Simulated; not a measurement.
{"formula": "LaCo4Ga", "space_group": "P-6m2", "property": "relaxed structure and formation energy", "method": {"name": "r²SCAN", "program": "dft", "known_error": "On magnetic metals in our tests, it missed measured formation enthalpies by 0.08 eV per atom and volumes by 2% on average. Its competing phases and elements may have used any of our builds. Put on one zero, their energies agreed within 0.13 meV per atom in nine of ten, but about one magnetic run in fifty ended in another state."}, "notes": ["A learned potential took the relaxation's first steps, and DFT finished it. No distortion of lower symmetry was looked for, except any that an order of spins or orbitals brings, so the crystal may be unstable against one.", "The hull is built from a list of measured and predicted phases of these elements, in the same method. Most of those were relaxed by a learned potential and then loosely by DFT, which in a few left the potential's cell as it was.", "In our tests the cohesive energies of 22 transition metals missed by 0.4 eV per atom on average, and a compound carries its elements' errors in proportion.", "The states at the Fermi level are averaged over about 0.1 eV.", "A label such as Co1 counts that element's sites, in the structure's order.", "The formation energy is relative to double hcp La, ferromagnetic fcc Co (lower in r²SCAN than its usual form) and α-Ga.", "r²SCAN puts the magnetic metals Cr, Fe and Co too low in energy beside many of their compounds, so one that has been made can seem unstable, most of all where that element is among its competing phases. In our tests, the formation energies of CoSb, Co₂P, Zr₂Co, HfCo₂, FeGe, FeSi and Cr₃Si lay about 0.1 to 0.2 eV per atom above measured ones, but those of Pt's alloys with Cr or Fe (CrPt₃, FePt, FePt₃ and Fe₃Pt) lay about as far below.", "r²SCAN can give a metal moments that are too large, or that the real one lacks, and can choose the wrong order."], "caution": "Some of these results are doubtful; see the notes after them.", "structure": {"cell": {"a": 5.223, "c": 3.856}, "sites": [["La", "1a", 0, 0, 0], ["Co", "1c", "1/3", "2/3", 0], ["Co", "3k", 0.495, 0.505, 0.5], ["Ga", "1e", "2/3", "1/3", 0]], "relaxed_in": "r²SCAN", "before_relaxation": {"source": "a guess, made by putting other elements into another crystal's structure, and relaxing or resizing it with learned potentials", "space_group": "P-6m2", "cell": {"a": 5.185, "c": 3.887}, "sites": [["La", "1a", 0, 0, 0], ["Co", "1c", "1/3", "2/3", 0], ["Co", "3k", 0.4954, 0.5046, 0.5], ["Ga", "1e", "2/3", "1/3", 0]]}}, "values": {"formation_energy_eV_per_atom": -0.07, "energy_above_hull_meV_per_atom": 160, "cohesive_energy_eV_per_atom": 4.35, "band_gap_eV": 0.0, "states_at_fermi_level_per_eV_per_atom": 0.9, "unenhanced_sommerfeld_coefficient_mJ_per_K2_per_mol_of_atoms": 2.11, "density_g_per_cm3": 8.1, "volume_Å3_per_atom": 15.18, "magnetic_order": "ferromagnetic", "kind_of_order_is_decided_in_this_method": true, "net_moment_μB_per_formula_unit": 5.57, "dimensions_of_bonding": 3, "is_polar": false, "nearest_neighbours_Å": {"Co–Co": 2.42, "Co–Ga": 2.48, "La–Ga": 3.02}, "neighbours": {"La": "3 Ga at 3.02 Å, 15 Co (3 at 3.02 and 12 at 3.25 Å) and 2 La at 3.86 Å", "Co1": "6 Co at 2.42 Å, 3 La at 3.02 Å and 3 Ga at 3.02 Å", "Co2": "6 Co (2 at 2.42, 2 at 2.53 and 2 at 2.69 Å), 2 Ga at 2.48 Å and 4 La at 3.25 Å [icosahedron]", "Ga": "9 Co (6 at 2.48 and 3 at 3.02 Å) and 3 La at 3.02 Å"}, "shortest_distances_of_other_pairs_Å": {"Ga–Ga": 3.86}, "lowest_mixture_of_other_formulas": [{"formula": "Co", "share_of_atoms": 0.667}, {"formula": "LaGa", "space_group": "Cmcm", "share_of_atoms": 0.333, "formation_energy_eV_per_atom": -0.69, "structure_is_from": "the Materials Project"}], "energy_above_that_mixture_meV_per_atom": 160}, "notes_on_the_results": {"notes": ["Another structure of this formula, one built by analogy with a form of TbCo₄Ga, in space group P6/mmm, lies 64 meV per atom below the crystal. That structure has a formation energy of −0.134 eV per atom and 15.3 Å³ per atom, and is listed with 18 atoms in its primitive cell. On its own mesh of k-points, that structure's gap is zero in r²SCAN.", "The relaxed crystal is itself among the listed phases, one built by analogy with a form of LaNi₄Ga."]}, "run_times": {"relaxation_and_ground_state": ["The learned potential PET-OMat, first guess at the structure, which DFT may not use (6 atoms): 6 s on 4 vCPUs (AMD EPYC).", "r²SCAN single point, 14 runs: from 9 s (6 atoms, 441 k-points, light settings) to 1.7 min (12 atoms, 216 k-points, spin-polarised, light settings) on 4 vCPUs (Intel Xeon), summing to 9.9 min.", "r²SCAN single point, 4 runs (12 atoms, spin-polarised): from 20 s (700 k-points) to 34 s (245 k-points, light settings) on 16 vCPUs (Intel Xeon), summing to 1.7 min.", "r²SCAN relaxation (6 atoms, 490 k-points, spin-polarised, 6 steps): 52 s on 4 vCPUs (Intel Xeon).", "r²SCAN relaxation, 6 runs (spin-polarised): from 21 s (6 atoms, 1,300 k-points, 4 steps) to 61 s (12 atoms, 243 k-points, 9 steps) on 16 vCPUs, summing to 4.1 min.", "r²SCAN single point (6 atoms, 441 k-points, spin-polarised, light settings): 80 s on 4 vCPUs (Intel Xeon).", "r²SCAN single point with band energies (6 atoms, 1,400 k-points, bands at 213 k-points, spin-polarised): 21 s on 16 vCPUs (Intel Xeon).", "Together these used 2.4 vCPU-hours."]}}